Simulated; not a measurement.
{"formula": "TeO2", "space_group": "Fdd2", "property": "point defect", "of": {"defect": "Sn on Te's site"}, "method": {"name": "r²SCAN supercell at one k-point, searched from several starting structures in PBEsol, corrected for its size, and set against HSE06's band edges", "program": "VASP 6.6.1, with our DFT code for the band edges and the permittivity, and pydefect 0.10.1 for the correction"}, "notes": ["Charges from 0 to −2 were calculated, in a supercell of 54 atoms whose images lie 10.0 Å apart. There, at one mean-value k-point, away from Γ, VASP relaxed nine defect structures with PBEsol, and then, with r²SCAN, the best at each charge that the defect held. A relaxation stops, often at its first step in the second functional, once it is predicted to gain under 4 meV more in the first or 8 meV in the second, and that gain is counted. One that runs out of steps may have up to 50 meV left. The size correction (after Kumagai and Oba) uses a static permittivity of 5 to 28 by axis.", "The remaining notes are on the crystal's structure and ground state.", "The gap in r²SCAN is typically 20 to 30% too narrow, by our tests."], "caution": "Some of these results are doubtful; see the notes after them.", "structure": {"cell": {"a": 8.207, "b": 10.389, "c": 4.496}, "sites": [["Te", "8a", 0, 0, 0], ["O", "16b", 0.1015, 0.1879, 0.9641]], "relaxed_in": "r²SCAN", "starting_structure": "a calculated one from the Alexandria database"}, "values": {"host_band_gap_eV": 4.4, "stable_charges": [0, -1, -2], "further_charges_may_be_stable": true, "transition_levels": [{"charges": "0/-1", "above_valence_band_eV": 2.32, "below_conduction_band_eV": 2.08}, {"charges": "-1/-2", "above_valence_band_eV": 2.44, "below_conduction_band_eV": 1.96}], "formation_energy_with_fermi_level_at_valence_band_top_eV": {"0": 2.48, "-1": 4.8, "-2": 7.24}, "formation_energy_with_fermi_level_in_mid_gap_eV": 2.48, "growth_for_these_energies": {"favours_the_defect": "most", "chemical_potentials_from_elements_at_0_K_eV": {"Sn": -2.8, "Te": 0.0}, "in_equilibrium_with": ["solid SnTe₃O₈ from the Materials Project"]}, "unpaired_electrons": {"0": 0, "-1": 1, "-2": 0}, "capture_of_a_carrier": {"charge_before": -1, "captures": "hole", "zero_phonon_line_eV": 2.32, "relaxation_energy_eV": 1.29, "mean_phonon_energy_meV": 44, "huang_rhys_factor": 29.5, "classical_barrier_to_nonradiative_capture_eV": 0.21, "emission_peak_if_radiative_eV": 1.03, "emission_width_at_300_K_eV": 0.67}}, "ground_state": {"method": "r²SCAN", "program": "our DFT code", "energy_above_hull_meV_per_atom": 15, "magnetic_order": "none"}, "notes_on_the_results": {"notes": ["Aligned by the mean electrostatic potential, HSE06's valence-band top lies 0.55 eV below r²SCAN's, and its conduction-band bottom 0.31 eV above r²SCAN's, whose gap is 3.54 eV with the supercell's settings. These values leave out spin–orbit coupling, which narrows the ground state's gap by 0.04 eV. Unless it is said below, a deep level stays put while those edges move, so its depth changes by that edge's shift.", "At a charge of −2, it has 4 O at 2.11 to 2.38 Å, where Te had 4 O at 1.89 to 2.13 Å. At a charge of −1, with one unpaired electron and 46% of the atoms' spin on one Sn, it has 4 O at 2.01 to 2.17 Å, where Te had 4 O at 1.89 to 2.13 Å. At a charge of 0, it has 4 O at 1.94 to 1.99 Å, where Te had 4 O at 1.89 to 2.13 Å, and lies 0.3 Å off the site.", "At a charge of −1 the defect can capture a hole from the valence-band top, which frees 2.32 eV. The atoms then move, by 5.7 amu^½ Å in mass-weighted distance, and give 1.29 eV to phonons, so the emission peaks at 1.03 eV. Of that relaxation, 0.33 eV is the correction for the cell's size, mostly for the ions' polarisation beyond it. The motion and its forces are only those within the cell. By the forces that set off that motion, the phonons' mean energy is 44 meV, and so the Huang–Rhys factor is 30. That makes the band 0.56 eV wide at half its height in the cold, and 0.67 eV at 300 K. The two states' parabolas cross 0.21 eV up, which is the classical barrier to capture without light. Any error in HSE06's gap passes into these energies. Stiff modes rule the phonons' mean energy, so the Huang–Rhys factor is a lower bound. The hole is taken from its band's edge, though by this method it first traps itself in this crystal, by 0.46 eV, which would lower the zero-phonon line by as much. In our tests in GaN, this method's emission peaks were 0.15 to 0.9 eV too low.", "No run was made at a positive charge, since the search stops where PBEsol shows no level of the defect's own for more holes, so such a state isn't ruled out.", "O₂ is taken as no richer than at 1000 K and 1 bar, and all else is at 0 K. With the Fermi level less than 0.78 eV below the conduction-band bottom its energy is below zero, so it would form until it had pushed the Fermi level back.", "The charge −1 is stable by only 0.06 eV, which is within this method's error, so it may not be stable at all. Only the nearest neighbours are listed, so longer bonds may be left out. HSE06 often makes so wide a gap too narrow, by a few tenths of an eV or, in the widest, by over 2 eV, so levels may lie further from one edge or both than is given, and one just inside the true gap may be missed. The edges' error also passes into the formation energies of charged states, and of those with a shallow or localised carrier.", "The remaining notes are on the crystal's structure and ground state.", "The crystal lies 15 meV per atom above another structure of this formula, a measured one (COD 1520934) in space group P2_12_12_1.", "Another structure of this formula, a measured one (COD 1530871) in space group P4_32_12, lies 14 meV per atom below the crystal."], "on_the_method": {"known_error": "This sort of defect wasn't checked systematically, but donors' levels deeper than 0.1 eV were 0.4 eV from measured ones on average, and anion vacancies' 0.6 eV; formation energies were 0.5 eV off for Schottky and Frenkel pairs, nearly all in halides, and a like calculation of neutral oxygen vacancies was 0.8 eV off."}}, "run_times": {"this_property": ["Our DFT code, r²SCAN single point (6 atoms, 5×5×5 k-mesh): 5 s on 4 vCPUs (AMD EPYC).", "Our DFT code, HSE06 single point with band energies (6 atoms, 75 k-points, bands at 3 k-points): 23 s on 16 vCPUs (AMD EPYC).", "Our DFT code, r²SCAN single point with band energies (6 atoms, 7×7×7 k-mesh, bands at 4 k-points): 8 s on 4 vCPUs (AMD EPYC).", "Our DFT code, r²SCAN DFPT Γ-point phonons, permittivity and Born charges with their ground state (6 atoms, 5×5×5 k-mesh, further k-points of its own for the field's response): 11 s on 16 vCPUs (AMD EPYC).", "pydefect, finite-size charge corrections, 9 runs: 2 to 3 s each on 4 vCPUs, summing to 19 s.", "Its runs, timed or not, include those on the perfect crystal, and any on an element, but not those behind its hull of competing phases."]}}